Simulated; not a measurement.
{"material": "amorphous Si₅₃N₃₀H₁₇ at 2.178 g/cm³", "nominal_atomic_percent": {"H": 17.0, "N": 30.0, "Si": 53.0}, "how_its_cells_were_made": "Learned potentials (NEPs) cooled 6 melts of about 114 atoms (starting temperature 3100 to 3700 K) at 6.8 to 110 K/ps, at the stated density. Of several coolings of each, the amorphous one of lowest energy was annealed by the learned potential PET-MAD. The amorphous ones were 6 from NEP89. VASP, in r²SCAN+rVV10 without spin, then relaxed each glass's atoms at 0 K. Springs hindered gas molecules from forming while it was hot. The density is an input. So fast a quench leaves far more dangling bonds than a real film has, and the composition may really crystallise or unmix.", "cell": "Number 3 of 6. One cell's values scatter about the glass's.", "atoms_in_the_cell": {"H": 20, "N": 34, "Si": 60}, "structure": {"method": "A learned potential's quench, last relaxed in r²SCAN+rVV10 by our DFT code.", "cubic_cell_side_angstrom": 11.848, "positions_angstrom": {"H": [[7.53, 4.59, 9.61], [7.68, 4.27, 2.56], [3.76, 1.86, 9.19], [5.45, 11.52, 2.23], [10.4, 7.84, 8.55], [8.87, 2.89, 7.95], [9.8, 5.23, 9.09], [7.61, 8.19, 8.89], [0.12, 5.52, 5.09], [3.1, 1.14, 5.81], [0.85, 5.7, 10.25], [7.4, 11.39, 9.47], [0.05, 0.67, 10.0], [6.23, 10.27, 3.36], [4.22, 4.09, 7.88], [1.17, 1.89, 4.64], [11.07, 10.2, 8.82], [3.23, 10.93, 3.38], [4.93, 8.68, 8.05], [0.25, 3.34, 9.62]], "N": [[9.56, 9.2, 3.52], [6.02, 7.64, 3.06], [8.78, 3.67, 7.3], [9.2, 0.2, 3.19], [9.79, 6.38, 3.88], [5.09, 3.38, 5.5], [2.76, 10.87, 4.28], [3.7, 10.77, 7.01], [5.22, 4.98, 3.21], [7.87, 10.7, 5.27], [5.46, 9.23, 5.49], [3.04, 11.35, 9.98], [7.79, 7.75, 5.16], [11.1, 1.88, 7.74], [5.45, 2.2, 3.03], [10.02, 2.76, 5.11], [1.74, 9.47, 8.36], [1.66, 0.58, 7.89], [0.04, 10.83, 3.31], [3.33, 7.1, 3.72], [7.63, 4.78, 5.1], [3.02, 8.11, 6.31], [5.28, 0.23, 5.06], [2.64, 5.29, 6.15], [11.04, 10.94, 8.12], [0.43, 7.33, 6.84], [0.82, 1.9, 5.59], [11.67, 4.68, 7.39], [0.68, 9.95, 5.88], [10.25, 0.12, 5.73], [5.24, 6.39, 5.49], [7.55, 1.79, 5.15], [9.57, 6.27, 6.65], [9.97, 9.09, 6.31]], "Si": [[11.29, 5.43, 3.79], [1.47, 8.7, 6.82], [0.9, 6.0, 2.08], [7.09, 8.25, 10.28], [0.68, 11.57, 1.82], [1.97, 7.97, 2.98], [3.48, 6.67, 5.42], [6.75, 6.56, 11.82], [1.22, 10.0, 4.24], [0.33, 3.23, 8.15], [2.06, 3.01, 11.51], [9.93, 4.93, 7.64], [3.63, 3.77, 6.55], [8.42, 3.25, 5.65], [10.72, 10.78, 0.49], [1.93, 2.08, 6.94], [4.39, 6.68, 0.37], [5.51, 3.64, 11.72], [5.11, 8.79, 11.26], [4.33, 9.16, 6.79], [3.53, 4.86, 10.86], [5.57, 1.32, 11.48], [8.72, 0.34, 4.87], [3.47, 1.15, 10.47], [5.86, 4.85, 4.85], [9.82, 4.59, 0.24], [10.94, 10.52, 6.46], [10.89, 6.81, 0.85], [8.44, 1.14, 1.9], [1.19, 5.77, 7.21], [2.22, 3.71, 1.92], [2.03, 6.15, 9.43], [0.01, 0.53, 8.53], [8.66, 6.23, 5.18], [6.04, 0.98, 1.88], [5.8, 1.89, 4.74], [1.73, 8.52, 9.85], [10.54, 7.64, 7.08], [1.93, 9.59, 1.13], [4.67, 6.58, 2.7], [3.17, 9.92, 11.0], [0.02, 8.78, 11.63], [2.56, 11.03, 8.31], [7.21, 9.7, 0.23], [11.02, 1.67, 6.01], [7.46, 0.02, 10.9], [6.11, 7.77, 4.81], [8.84, 3.47, 2.08], [10.62, 3.23, 3.53], [6.21, 10.62, 4.78], [10.21, 10.64, 2.8], [7.3, 7.84, 1.87], [4.75, 3.62, 2.26], [9.49, 7.63, 2.68], [7.63, 4.55, 11.1], [11.38, 2.74, 0.05], [8.76, 9.19, 5.08], [9.57, 0.84, 11.7], [3.66, 11.65, 5.53], [0.41, 2.15, 2.2]]}}, "density": {"method": "It's an input.", "g_per_cm3": 2.18}, "pressure": {"method": "The static pressure at that density, in r²SCAN+rVV10 by our DFT code.", "known_error": "It was within 1.5 GPa of VASP's in 19 films. It depends on the quench, and isn't a prediction of a deposited film's stress.", "gpa": -3.6}, "thermal_conductivity": {"method": "Calculated by the harmonic theory of Allen and Feldman, in r²SCAN+rVV10 without spin, by our plane-wave PAW DFT code. That relaxed the cell's atoms again at its volume, to 0.003 eV/Å, and found its force constants by perturbation theory, at 500 eV and the k-point (¼, ¼, ¼). They were interpolated to 4×4×4 wavevectors. The long-ranged forces of the Born charges are left out in this cell, and the levels there are smeared by 0.05 eV. A mode's diffusivity sums its couplings to the others by the heat flux, and we gave that sum's delta function a Gaussian's standard deviation of 1.3 meV, which is four spacings of the lower half of the modes. The modes have Bose–Einstein statistics, and the structure is frozen at every temperature. Anharmonicity, the long free paths of sound waves, any electrons' heat and a film's interfaces are left out.", "known_error": "It failed its check, and can read far too low. For 17 films of silicon nitride, silicon and carbon at room temperature, it gave a median 0.7 of the measured value, and 0.4 to 1.0 for eight in ten. It told them apart no better than one constant does. Hydrogenated silicon came out at a third of the measured value, and a bulk diamond-like carbon at under a tenth. Three carbon films read 0.8 to 1.5 at room temperature, and 0.4 to 0.9 at 100 K.", "cautions": ["Some of these results are doubtful; see the notes after them."], "at_300_k_w_per_m_k": 0.73, "along_x_y_and_z_at_300_k_w_per_m_k": [0.794, 1.03, 0.364], "by_temperature_w_per_m_k": {"100 K": 0.359, "150 K": 0.51, "200 K": 0.612, "250 K": 0.681, "300 K": 0.73, "400 K": 0.791, "500 K": 0.827, "600 K": 0.848}, "notes_on_the_results": {"cautions": ["In this cell, halving or doubling the Gaussian changes the value at 100 K by 15%.", "Its response to a field was very uneven, or off by over 10% by the program's estimate, so it was run again without the field."]}}, "run_times": ["r²SCAN+rVV10 relaxation, perturbation theory with a field and Allen–Feldman sums in our DFT code (114 atoms): 887 s on 16 vCPUs (AMD EPYC).", "r²SCAN+rVV10 relaxation, perturbation theory and Allen–Feldman sums in our DFT code (114 atoms): 686 s on 16 vCPUs (AMD EPYC)."]}